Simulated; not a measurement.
{"formula": "Na2In2SiS6", "space_group": "Cc", "property": "relaxed structure and ground state", "method": {"name": "HSEsol", "program": "dft", "in_general": "The crystal is relaxed with density functional theory in a plane-wave PAW code, using HSEsol, a hybrid of PBEsol with a quarter of exact exchange at short range, with spin. DFT starts from a learned potential's guess (PET-MAD or PET-OMat) where that lies near the starting structure, and from the starting structure too where the guess goes far. A few collinear magnetic orders are tried wherever a moment survives, and the relaxation keeps the starting symmetry unless such an order lowers it. All this is at 0 K, for perfectly ordered crystals, without zero-point energy, spin–orbit coupling, a Hubbard U or long-range dispersion forces. Here r²SCAN relaxes each crystal first and searches its magnetic orders. HSEsol then relaxes it again on a coarser k-mesh, and its energy is corrected to the usual mesh by the change that r²SCAN shows between the two. In HSE06, where we tested it, that leaves an error of about 2 meV per atom in an insulator, and up to 20 in a metal. Where both functionals give a crystal no moments and a gap of over 0.15 eV, and r²SCAN shows that the coarser mesh displaces its structure, that is corrected in the same way.", "caveats": ["HSEsol keeps HSE06's screening length, which HSE06's authors chose partly by its agreement with 13 solids' measured band gaps, and this crystal may have been among them."]}, "values": {"volume_Å3_per_atom": 24.7, "density_g_per_cm3": 3.03, "formation_energy_eV_per_atom": -0.97, "band_gap_eV": 3.48, "least_direct_gap_eV": 3.48, "magnetic_order": "none"}, "structure": {"cell": {"a": 11.905, "b": 7.873, "c": 12.202, "beta": 108.17}, "sites": [["Na", "4a", 0, 0.0705, 0], ["Na", "4a", 0.2199, 0.2927, 0.6804], ["In", "4a", 0.0429, 0.4125, 0.3168], ["In", "4a", 0.3604, 0.0524, 0.015], ["Si", "4a", 0.2974, 0.2166, 0.2587], ["S", "4a", 0.0228, 0.2796, 0.4889], ["S", "4a", 0.2229, 0.0064, 0.3186], ["S", "4a", 0.2238, 0.2347, 0.0778], ["S", "4a", 0.2557, 0.442, 0.3359], ["S", "4a", 0.4212, 0.2026, 0.6324], ["S", "4a", 0.4846, 0.2174, 0.308]], "relaxed_in": "HSEsol", "starting_structure": "a measured one from the Crystallography Open Database", "before_relaxation": {"space_group": "Cc", "cell": {"a": 11.983, "b": 7.786, "c": 12.126, "beta": 108.15}, "sites": [["Na", "4a", 0, 0.0696, 0], ["Na", "4a", 0.2175, 0.3169, 0.661], ["In", "4a", 0.0348, 0.4168, 0.3085], ["In", "4a", 0.3516, 0.0585, 0.0054], ["Si", "4a", 0.2909, 0.22, 0.2539], ["S", "4a", 0.0159, 0.2791, 0.4813], ["S", "4a", 0.216, 0.0031, 0.3085], ["S", "4a", 0.2194, 0.2454, 0.0715], ["S", "4a", 0.2478, 0.4441, 0.3333], ["S", "4a", 0.4147, 0.1982, 0.623], ["S", "4a", 0.4765, 0.2237, 0.3024]]}}, "measured": ["Measured at an unlisted temperature: a = 11.983 Å, b = 7.786 Å, c = 12.126 Å and β = 108.15° (Yohannan and Vidyasagar, Journal of Solid State Chemistry, 2016; COD 1561502). The relaxed volume is 1.1% larger. In the measured cell, the relaxed fractional coordinates put every atom within 0.25 Å of its measured place."], "notes_on_the_results": {"notes": ["Relaxed Na₂In₂SiS₆: space group Cc, 22 atoms in the primitive cell, 24.70 Å³ per atom, 3.03 g/cm³", "Neighbours: Na1 has 5 S at 2.76 to 2.97 Å [distorted NaS₅ trigonal bipyramid]. Na2 has 5 S (4 at 2.73 to 2.89 and 1 at 3.60 Å) [1 more S at 3.93 Å]. In1 and In2 have 4 S at 2.42 to 2.49 Å [InS₄ tetrahedron, angles 96 to 117°]. Si has 4 S (2 at 2.11, 1 at 2.12 and 1 at 2.14 Å) [SiS₄ tetrahedron, angles 104 to 115°]. S1 and S5 have 2 In at 2.42 to 2.44 Å (100 to 103° apart) and 2 Na at 2.73 to 2.78 Å. S2 and S3 have 1 Si at 2.11 Å, 1 In at 2.46 to 2.49 Å (Si–S–In 101 to 105°) and 1 Na at 2.85 to 2.89 Å. S4 has 1 Si at 2.14 Å, 1 In at 2.48 Å and 2 Na at 2.76 and 2.97 Å. S6 has 1 Si at 2.12 Å, 1 In at 2.49 Å (Si–S–In 105°) and 2 Na at 2.84 and 3.60 Å. The shortest In–Si distance is 3.53 Å, Na–Si 3.59 Å, In–In 3.73 Å and Na–In 3.85 Å.", "DFT ends in this structure both from the starting structure and from a learned potential's guess. Those two relaxations were in r²SCAN, from whose result HSEsol went on.", "Formation energy: −0.970 eV per atom, from bcc Na (space group Im-3m), tetragonal In (space group I4/mmm), Si (space group Fd-3m) and orthorhombic S₈ (space group Fddd).", "Magnetism: no moments.", "r²SCAN had relaxed the crystal to 25.26 Å³ per atom.", "Band gap (HSEsol): 3.48 eV, direct, at Γ. On this structure r²SCAN's gap is 2.98 eV, and direct."]}, "run_times": {"this_calculation": ["The learned potential PET-MAD, first guess at the structure, which DFT may not use (22 atoms): 13 s on 4 vCPUs (AMD EPYC).", "r²SCAN single point, 4 runs (22 atoms): from 14 s (24 k-points, spin-polarised) to 44 s (72 k-points) on 16 vCPUs (Intel Xeon), summing to 98 s.", "r²SCAN single point (22 atoms, 15 k-points): 15 s on 4 vCPUs (AMD EPYC).", "r²SCAN relaxation, 2 runs (22 atoms, 6 steps): 11 s (15 k-points) and 20 s (24 k-points) on 16 vCPUs (Intel Xeon).", "HSEsol relaxation (22 atoms, 15 k-points, 4 steps): 7.0 min on 16 vCPUs (AMD EPYC).", "r²SCAN single point with band energies (22 atoms, 24 k-points, bands at 54 k-points): 14 s on 16 vCPUs (AMD EPYC).", "r²SCAN single point with band energies (22 atoms, 24 k-points, bands at 5 k-points): 25 s on 4 vCPUs (AMD EPYC).", "HSEsol single point (22 atoms, 24 k-points): 64 s on 32 vCPUs (AMD EPYC).", "Together these used 3.1 vCPU-hours."]}}